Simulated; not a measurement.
{"formula": "YAg3Sc2Se6", "space_group": "C2/m", "property": "phonon spectrum", "method": {"name": "harmonic phonons by finite displacements in r²SCAN", "program": "The DFT code for the forces and phonopy 4.13 for the interpolation, with our own scripts for the force constants and sums", "known_error": "In our tests of r²SCAN on insulators without moments, the highest optical frequency at Γ, without any longitudinal shift, was typically 1.3% from the measured one (91 crystals) and the entropy at 298 K 1.2% (62), with nine in ten within about 6 and 4%, but one soft polar mode was 30% too low."}, "notes": ["The force constants are from frozen waves at 6 distinct wavevectors, on a superlattice that is at least 13 Å across.", "The LO–TO splitting is from Born charges and ε∞ found by perturbation theory with r²SCAN.", "The optical frequencies at Γ are without the shift of the longitudinal modes.", "The sums over the modes are given whether or not the crystal survives to each temperature, and leave out anharmonicity and thermal expansion.", "An instability between the calculated wavevectors could be missed, as could a weak one to a uniform strain.", "The Debye temperature is that of a Debye spectrum with the same mean frequency, and can lie far from the usual one, which rests on the sound waves.", "The dispersion's lines are in the reciprocal axes of the conventional cell, and run from Γ up to the wave that doubles the primitive cell. A point with * is interpolated, which is least sure for the lowest branches, and can make a real mode imaginary. At ζ = 0 the longitudinal modes have their shift for that direction.", "Wavevectors q are in the reciprocal axes of the conventional cell. After ≡ comes the shortest equivalent one.", "The remaining notes are on the crystal's structure and ground state.", "r²SCAN puts Cu's and Ag's filled d levels too high, so such a compound's gap is typically 0.6 to 1.1 eV too narrow, and can close."], "caution": "Some of these results are doubtful; see the notes after them.", "structure": {"cell": {"a": 6.938, "b": 12.028, "c": 6.929, "beta": 109.3}, "sites": [["Ag", "2a", 0, 0, 0], ["Ag", "4g", 0, 0.3396, 0], ["Y", "2d", 0, 0.5, 0.5], ["Sc", "4h", 0, 0.1681, 0.5], ["Se", "4i", 0.2307, 0, 0.7355], ["Se", "8j", 0.249, 0.1733, 0.2651]], "relaxed_in": "r²SCAN", "starting_structure": "a calculated one from the Alexandria database"}, "values": {"has_imaginary_modes": null, "highest_frequency_cm-1": 266, "optical_frequencies_at_gamma_cm-1": [29, 35, 42, 42, 47, 47, 49, 54, 64, 73, 77, 113, 114, 116, 116, 124, 125, 132, 134, 144, 148, 157, 157, 162, 162, 163, 173, 174, 192, 196, 206, 209, 233], "highest_longitudinal_frequency_at_gamma_cm-1": 266, "frequencies_at_zone_boundary_cm-1": {"q = (1, 0, 0) ≡ (0, 1, 0)": [9, 22, 26, 29, 39, 45, 46, 47, 51, 59, 62, 81, 83, 91, 93, 110, 112, 116, 117, 122, 126, 129, 139, 142, 157, 160, 160, 162, 165, 176, 176, 184, 202, 229, 245, 248], "q = (1/2, 1/2, 1/2)": [11, 28, 30, 30, 39, 43, 44, 45, 50, 67, 72, 79, 83, 83, 93, 109, 113, 116, 117, 121, 127, 134, 136, 146, 155, 158, 159, 164, 168, 176, 176, 191, 207, 214, 233, 245], "q = (0, 0, 1/2)": [20, 21, 27, 35, 38, 41, 43, 43, 49, 54, 64, 72, 74, 84, 114, 115, 116, 117, 125, 126, 131, 133, 146, 148, 156, 156, 159, 162, 164, 169, 174, 194, 194, 205, 210, 266], "q = (1/2, 1/2, 0)": [25, 28, 32, 36, 41, 46, 47, 55, 60, 60, 69, 78, 81, 82, 83, 111, 113, 116, 124, 126, 128, 133, 142, 145, 153, 159, 161, 163, 166, 174, 174, 187, 202, 225, 231, 244], "q = (1, 0, 1/2) ≡ (0, 1, 1/2)": [28, 32, 34, 38, 38, 41, 45, 55, 65, 67, 69, 79, 81, 84, 84, 109, 111, 116, 121, 128, 130, 135, 145, 149, 152, 156, 157, 164, 168, 174, 178, 194, 205, 217, 221, 231]}, "dispersion_cm-1": {"(ζ, 0, 0)": {"ζ = 0": [0, 0, 0, 32, 35, 42, 42, 47, 47, 49, 57, 66, 73, 77, 113, 116, 116, 117, 124, 125, 134, 134, 144, 148, 157, 161, 162, 163, 173, 174, 187, 196, 206, 209, 225, 254], "ζ = 1/2*": [30, 32, 32, 36, 42, 44, 49, 49, 55, 62, 64, 77, 77, 88, 92, 106, 117, 119, 123, 125, 127, 135, 145, 149, 156, 158, 163, 164, 166, 171, 171, 184, 188, 230, 230, 251], "ζ = 1": [9, 22, 26, 29, 39, 45, 46, 47, 51, 59, 62, 81, 83, 91, 93, 110, 112, 116, 117, 122, 126, 129, 139, 142, 157, 160, 160, 162, 165, 176, 176, 184, 202, 229, 245, 248]}, "(0, ζ, 0)": {"ζ = 0": [0, 0, 0, 29, 35, 42, 45, 47, 47, 53, 54, 64, 73, 77, 115, 115, 116, 116, 124, 125, 132, 137, 144, 148, 157, 162, 162, 163, 173, 174, 190, 192, 206, 209, 233, 251], "ζ = 1/2*": [13, 20, 24, 33, 38, 39, 45, 47, 48, 53, 68, 69, 75, 82, 104, 110, 112, 117, 121, 124, 127, 131, 139, 142, 158, 162, 164, 166, 170, 177, 178, 185, 218, 219, 230, 250], "ζ = 1": [9, 22, 26, 29, 39, 45, 46, 47, 51, 59, 62, 81, 83, 91, 93, 110, 112, 116, 117, 122, 126, 129, 139, 142, 157, 160, 160, 162, 165, 176, 176, 184, 202, 229, 245, 248]}, "(0, 0, ζ)": {"ζ = 0": [0, 0, 0, 29, 35, 42, 43, 47, 47, 49, 54, 67, 73, 92, 113, 115, 116, 116, 124, 125, 132, 134, 144, 148, 157, 157, 162, 162, 163, 173, 174, 192, 196, 206, 209, 266], "ζ = 1/4*": [12, 13, 28, 36, 40, 41, 44, 45, 48, 48, 54, 67, 74, 91, 113, 114, 117, 117, 123, 126, 132, 133, 146, 147, 157, 157, 161, 162, 163, 171, 174, 193, 195, 206, 209, 266], "ζ = 1/2": [20, 21, 27, 35, 38, 41, 43, 43, 49, 54, 64, 72, 74, 84, 114, 115, 116, 117, 125, 126, 131, 133, 146, 148, 156, 156, 159, 162, 164, 169, 174, 194, 194, 205, 210, 266]}}, "density_of_states": {"bin_width_cm-1": 20, "percent_of_modes": [1, 13, 12, 9, 5, 10, 10, 10, 15, 4, 3, 4, 2, 0]}, "mean_frequency_cm-1": 116, "mean_frequency_by_element_cm-1": {"Ag": 48, "Y": 130, "Sc": 174, "Se": 129}, "debye_temperature_of_the_mean_frequency_K": 223, "widest_gap_cm-1": 0, "zero_point_energy_meV_per_atom": 21.6, "vibrational_free_energy_meV_per_atom": {"50 K": 20, "100 K": 12, "200 K": -17, "298 K": -58, "600 K": -227, "1000 K": -511}, "vibrational_entropy_J_per_K_mol_atoms": {"50 K": 9.1, "100 K": 20.1, "200 K": 35.0, "298 K": 44.5, "600 K": 61.6, "1000 K": 74.3}, "isochoric_heat_capacity_J_per_K_mol_atoms": {"50 K": 12.0, "100 K": 19.3, "200 K": 23.2, "298 K": 24.1, "600 K": 24.7, "1000 K": 24.9}, "isochoric_specific_heat_at_298_K_J_per_g_K": 0.297, "mean_on_site_force_constant_N_per_m": {"Ag": 18, "Y": 107, "Sc": 90, "Se": 86}, "rms_displacement_along_one_axis_at_298_K_Å": null, "rms_displacement_along_one_axis_at_0_K_Å": null, "rms_displacement_by_axis_at_298_K_Å": null}, "ground_state": {"method": "r²SCAN", "program": "dft", "energy_above_hull_meV_per_atom": 42, "magnetic_order": "none"}, "notes_on_the_results": {"notes": ["The zone's boundary is listed only where a wave doubles the cell. The softest mode there has 76% of its kinetic energy on Ag and 14% on Se. Ag moves furthest.", "The spectrum has no gap wider than 6 cm⁻¹.", "A mode at Γ or on the zone's boundary is too soft, beside the calculation's noise, to be sure of its frequency or that it's real, so the displacements are unsettled and may be far off, and the sums at 50 to 200 K are less sure than the rest."]}, "run_times": {"this_property": ["r²SCAN single point (12 atoms, 128 k-points): 34 s on 4 vCPUs (Intel Xeon).", "r²SCAN single point, 98 runs: from 12 s (12 atoms, 128 k-points) to 2.4 min (24 atoms, 64 k-points) on 16 vCPUs, summing to 54 min.", "r²SCAN DFPT permittivity and Born charges with their ground state (12 atoms, 4×4×4 k-mesh, further k-points of its own for the field's response): 44 s on 16 vCPUs (AMD EPYC).", "phonopy, phonon spectrum and thermal properties from given force constants (12 atoms): 5 s on 4 vCPUs (AMD EPYC).", "phonopy, phonon density of states from given force constants (12 atoms): 3 s on 4 vCPUs (AMD EPYC).", "phonopy, phonon dispersion from given force constants (12 atoms): 2 s on 4 vCPUs (AMD EPYC).", "Together these used 15 vCPU-hours."]}}